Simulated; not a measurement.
{"formula": "Ag2(NO3)Br", "space_group": "Pnma", "property": "point defect", "of": {"defect": "Br vacancy"}, "method": {"name": "HSE06 supercell at one k-point, with the atoms held where r²SCAN left them after a search in PBEsol, and corrected for its size", "program": "VASP 6.6.1, with our DFT code for the band gap and the permittivities, and pydefect 0.10.1 for the correction"}, "notes": ["Only the nearest neighbours are listed, so longer bonds may be left out.", "The remaining notes are on the crystal's structure and ground state.", "r²SCAN puts Cu's and Ag's filled d levels too high, so such a compound's gap is typically 0.8 to 1.5 eV too narrow, and can close."], "caution": "Some of these results are doubtful; see the notes after them.", "values": {"host_band_gap_eV": 3.12, "stable_charges": null, "transition_levels": [{"charges": "+1/-1", "above_valence_band_eV": null, "below_conduction_band_eV": null}]}, "structure": {"cell": {"a": 6.734, "b": 5.08, "c": 13.001}, "sites": [["Ag", "4c", 0.1399, 0.25, 0.2486], ["Ag", "4c", 0.2599, 0.25, 0.9733], ["N", "4c", 0.1456, 0.25, 0.6489], ["Br", "4c", 0.3885, 0.25, 0.4105], ["O", "4c", 0.2882, 0.25, 0.7102], ["O", "8d", 0.0719, 0.0363, 0.6178]], "relaxed_in": "r²SCAN", "starting_structure": "a measured one from the Crystallography Open Database"}, "ground_state": {"method": "r²SCAN", "program": "our DFT code", "energy_above_hull_meV_per_atom": 0, "magnetic_order": "none"}, "notes_on_the_results": {"notes": ["By its imaginary polar vibration the perfect crystal would distort at 0 K, and these numbers are for the undistorted form.", "Charges from +1 to −3 were calculated, in a supercell of 112 atoms whose images lie 12.2 Å apart. There, at one mean-value k-point, away from Γ, VASP relaxed 15 defect structures with PBEsol, and then, with r²SCAN, the best at each charge that the defect held. A relaxation stops, often at its first step in the second functional, once it is predicted to gain under 4 meV more in the first or 8 meV in the second, and that gain is counted. One that runs out of steps may have up to 50 meV left. The size correction (after Kumagai and Oba) uses a static permittivity taken as 9.4 to 9.7 by axis. In our DFT code's perturbation theory with r²SCAN a polar vibration is imaginary, at 61i cm⁻¹, so the crystal has no static permittivity of its own, and that vibration is taken as real and very soft.", "VASP then ran HSE06 on three of the defect's structures and on the perfect cell, with the atoms held. Those are the states that were stable in r²SCAN or might become so, and the hybrid hasn't tested any other charge. The valence-band top is the perfect cell's highest level, moved by r²SCAN's step from its k-point to the true top, and the gap of 3.1 eV is HSE06's by our DFT code.", "The study in r²SCAN has these doubts. A separate search, for the crystal's doping limits, found this defect lower, with a formation energy at the valence-band top of 2.34 eV at a charge of −1. So which charges are stable isn't settled, nor is any level or energy that this undercuts. The hybrid ran only on its structures, so a level beside a charge of +1 and −1 isn't settled here either.", "As the Fermi level rises through the gap, the defect's charge seems to go from +1 to −1. (+1/−1) isn't settled, and came out 1.58 eV above the valence-band top and 1.54 eV below the conduction-band bottom. It takes more than one electron at once (negative U), and there the charge 0 lies 1.31 eV higher.", "Counting from the valence-band top, the study from r²SCAN's energies, in the same gap, has (+1/−1) at 1.36 eV. Not all of that study's levels are settled.", "At a charge of −1, one Ag atom nearby moves 1.6 Å towards the site, and then has 2 O at 2.45 to 2.73 Å and 4 Ag at 2.69 to 2.89 Å, while 2 other Ag atoms move 1.2 to 1.3 Å towards the site. At a charge of +1, its 5 nearest Ag (at first 2.67 to 2.92 Å away) move by up to 0.2 Å outwards.", "HSE06 often makes so wide a gap too narrow, by a few tenths of an eV or, in the widest, by over 2 eV, so levels may lie further from one edge or both than is given, and one just inside the true gap may be missed."], "on_the_method": {"known_error": "This sort of defect wasn't checked systematically, but donors' levels deeper than 0.1 eV were 0.3 eV from measured ones on average, and anion vacancies' 0.5 eV."}}, "run_times": {"this_property": ["Our DFT code, r²SCAN single point (28 atoms, 24 k-points): 21 s on 4 vCPUs (AMD EPYC).", "Our DFT code, r²SCAN single point (28 atoms, 80 k-points): 11 s on 16 vCPUs (AMD EPYC).", "Our DFT code, HSE06 single point with band energies (28 atoms, 30 k-points, bands at 3 k-points): 4.2 min on 16 vCPUs (AMD EPYC).", "Our DFT code, r²SCAN single point with band energies (28 atoms, 64 k-points, bands at 4 k-points): 11 s on 16 vCPUs (AMD EPYC).", "Our DFT code, r²SCAN DFPT Γ-point phonons, permittivity and Born charges with their ground state (28 atoms, 32 k-points, further k-points of its own for the field's response): 2.0 min on 16 vCPUs (AMD EPYC).", "pydefect, finite-size charge corrections, 19 runs: 2 to 5 s each on 4 vCPUs (AMD EPYC), summing to 58 s.", "Its runs, timed or not, include those on the perfect crystal, and the semilocal search for the defect's structures."]}}